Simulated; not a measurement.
{"formula": "Fr2KGaCl6", "space_group": "Fm-3m", "property": "spin–orbit splittings at the band edges", "method": {"name": "r²SCAN with spin–orbit coupling", "program": "dft", "known_error": "In our tests on 11 semiconductors with no atom heavier than tellurium, r²SCAN's split-off energies were typically 5% under the measured ones (in Carrier and Wei, arXiv:cond-mat/0403409), while its gaps are usually too narrow, and its spin splittings have had only one test against measurement (Sakano et al., arXiv:1205.3005)."}, "notes": ["The bands, and so the gap, were made self-consistent with spin–orbit coupling, with no atom moved.", "The crystal has an inversion, which with time reversal keeps every level twofold, so no band's spins are split.", "The remaining notes are on the crystal's structure and ground state.", "Nearly all the compounds of Fr from which the hull is built are copies of like elements' compounds, so a missing competing phase is likelier than usual.", "The gap of a halide in r²SCAN+rVV10 is typically 25 to 35% too narrow, by our tests."], "structure": {"cell": {"a": 10.657}, "sites": [["Fr", "8c", 0.25, 0.25, 0.25], ["K", "4a", 0, 0, 0], ["Ga", "4b", 0.5, 0.5, 0.5], ["Cl", "24e", 0.2774, 0, 0]], "relaxed_in": "r²SCAN+rVV10", "starting_structure": "a guess, made by putting other elements into another crystal's structure, with its cell estimated from like compounds, by learned potentials and a fit to DFT's volumes"}, "values": {"r²SCAN_gap_without_the_coupling_eV": 4.03, "r²SCAN_gap_with_the_coupling_eV": 4.01, "valence_top_at": "Γ", "conduction_bottom_at": "Γ", "valence_split_off_energy_eV": 0.066, "valence_spin_splitting_meV": 0, "valence_spin_splitting_coefficient_α_eV_Å": 0, "conduction_spin_splitting_meV": 0, "conduction_spin_splitting_coefficient_α_eV_Å": 0}, "ground_state": {"method": "r²SCAN+rVV10", "program": "dft", "energy_above_hull_meV_per_atom": 10, "magnetic_order": "none"}, "notes_on_the_results": {"notes": ["Without the coupling, the valence edge at Γ is a threefold level. With it, the edge there is fourfold, counting spins, and a twofold level lies 66 meV lower, which is the split-off energy.", "Without the coupling, the conduction edge isn't a threefold level that lies clear of the other bands, so it gets no split-off energy."]}, "run_times": {"this_property": ["r²SCAN single point, 2 runs (10 atoms): 7 s (3×3×3 k-mesh) and 10 s (5×5×5 k-mesh) on 4 vCPUs (Intel Xeon).", "r²SCAN single point with band energies, 2 runs (10 atoms, 3×3×3 k-mesh): 7 s (bands at 2 k-points) and 11 s (bands at 20 k-points) on 4 vCPUs (Intel Xeon).", "r²SCAN+SOC single point with band energies (10 atoms, 3×3×3 k-mesh, with a search for the band edges over many further k-points): 22 s on 16 vCPUs (AMD EPYC).", "Together these used 8.2 vCPU-minutes."]}}